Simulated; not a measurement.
{"formula": "Ba(O2)F3", "space_group": "P-1", "property": "dielectric response", "method": {"name": "r²SCAN+rVV10 finite displacements for the vibrations and the Born charges, by forces and Berry phases, and HSE06 perturbation theory for the electronic permittivity, at 0 K, in its magnetic order", "program": "dft", "known_error": "In our tests of this method on magnetic insulators in which HSE06 gave a value, most of them with a U, the electronic permittivity was typically 5% from the measured one (12 crystals, whose mean errors reached 10%), and the static one typically 7% (15, many measured at room temperature, whose mean errors reached 21%), but no tested crystal was made of layers or chains."}, "notes": ["Perturbation theory here doesn't take r²SCAN with spin, so the electronic permittivity is HSE06's, on the same structure.", "The indices and the reflectance, at normal incidence, hold well below the gap and above the vibrations, and the polarisability is by Clausius and Mossotti's relation. A single permittivity is a mean over directions, and the single index and the reflectance follow from the mean electronic permittivity. The principal indices are listed lowest first, and the birefringence is their spread.", "Tensors have x along a and y in the plane of a and b, and a Born tensor is that of the atom at its site's listed position, with a row for each direction of the field. An element's sites are numbered in the structure's order.", "The listed frequencies are harmonic, at Γ and transverse, with each degenerate set given once. Stability away from Γ wasn't calculated.", "The remaining notes are on the crystal's structure and ground state.", "Where the moments lie on non-metals, the gap in r²SCAN+rVV10 can be far narrower than a hybrid functional's.", "r²SCAN+rVV10 can choose the wrong magnetic order, or give one to a crystal that really has none."], "caution": "Some of these results are doubtful; see the notes after them.", "structure": {"cell": {"a": 4.084, "b": 6.411, "c": 7.7, "alpha": 89.3, "beta": 97.71, "gamma": 90.39}, "sites": [["Ba", "2i", 0.2233, 0.2492, 0.3898], ["O", "2i", 0.1256, 0.2523, 0.9365], ["O", "2i", 0.287, 0.302, 0.8294], ["F", "2i", 0.2298, 0.6477, 0.4196], ["F", "2i", 0.2982, 0.0037, 0.6754], ["F", "2i", 0.3312, 0.5888, 0.828]], "relaxed_in": "r²SCAN+rVV10", "starting_structure": "a calculated one from the Alexandria database"}, "values": {"static_permittivity": 8.12, "electronic_permittivity": 2.64, "ionic_permittivity": 5.48, "refractive_index": 1.62, "principal_refractive_indices": [1.428, 1.52, 1.889], "birefringence": 0.461, "reflectance_below_the_gap": 0.057, "electronic_polarisability_Å3_per_formula_unit": 8.42, "static_permittivity_tensor": [[5.46, 0.43, -0.04], [0.43, 14.0, 1.96], [-0.04, 1.96, 4.89]], "electronic_permittivity_tensor": [[2.16, 0.12, -0.13], [0.12, 3.55, 0.11], [-0.13, 0.11, 2.21]], "born_charges_e": [{"site": "Ba", "mean": 2.67, "tensor": [[2.87, -0.02, -0.14], [0, 2.94, -0.17], [0, 0.07, 2.2]]}, {"site": "O1", "mean": -0.32, "tensor": [[-0.14, -0.1, 0.34], [-0.34, -0.2, 0.32], [0.66, 0.23, -0.61]]}, {"site": "O2", "mean": 1.42, "tensor": [[0.6, 0.16, -0.32], [0.4, 2.42, 0.26], [-0.57, 0.26, 1.23]]}, {"site": "F1", "mean": -1.26, "tensor": [[-1.45, 0.06, 0], [0, -1.33, -0.18], [-0.07, -0.22, -0.99]]}, {"site": "F2", "mean": -1.51, "tensor": [[-1.14, 0.05, 0.09], [0.04, -2.25, -0.32], [0.01, -0.22, -1.14]]}, {"site": "F3", "mean": -1.0, "tensor": [[-0.74, -0.15, 0.02], [-0.11, -1.58, 0.1], [-0.02, -0.13, -0.68]]}], "infrared_active_frequencies_cm-1": [71, 109, 125, 135, 145, 174, 177, 200, 212, 223, 227, 289, 337, 463, 1659], "permittivity_that_each_adds": [0.08, 0.02, 0.16, 0.81, 0.1, 0.86, 0.63, 0.95, 0.44, 0.75, 0.34, 0.09, 0.03, 0.2, 0.01], "other_optical_frequencies_cm-1": [65, 70, 80, 91, 120, 133, 148, 153, 178, 188, 211, 217, 235, 247, 258, 320, 468, 1654], "highest_polar_longitudinal_frequency_cm-1": 1672}, "ground_state": {"method": "r²SCAN+rVV10", "program": "dft", "energy_above_hull_meV_per_atom": 60, "magnetic_order": "antiferromagnetic"}, "notes_on_the_results": {"notes": ["Light that passes straight through the layers has indices of 1.464 and 1.885, which differ by 0.422.", "For a field straight across the layers the static permittivity is 4.89. Of the 5.48 that the ions add to the mean permittivity, 0.95 comes from the vibration at 200 cm⁻¹ (kinetic energy 80% F and 17% Ba), 0.86 from that at 174 cm⁻¹ (76% F, 14% O and 10% Ba) and 0.81 from that at 135 cm⁻¹ (61% F and 35% O). The lowest vibration that adds 0.1 or more is at 125 cm⁻¹ (41% O, 39% F and 20% Ba), and adds 0.16. The polar vibrations' mean frequency, weighted by what each adds and taken over inverse squares, is 180 cm⁻¹. That leaves out those under 109 cm⁻¹, which together add only 0.08.", "The lowest optical vibration's kinetic energy is 53% Ba, 33% O and 14% F, and the highest one's 100% O.", "Where the gap without exact exchange is narrow or closed, as it is here, HSE06's electronic permittivity can be far off.", "The structure's symmetry forbids piezoelectricity.", "For comparison, the crystal was relaxed again and calculated wholly in PBEsol, without dispersion forces. Its volume there is 9.3% larger. Its gap on the k-mesh is then 1.18 eV. That gives a mean electronic permittivity of 2.87 and a static one of 8.58, with the lowest vibration at 49 cm⁻¹. That relaxation, and any run in PBEsol with phonons or Berry phases, count in this record's times, but not in its values."]}, "run_times": {"this_property": ["r²SCAN+rVV10 finite-difference Γ-point phonons with their ground state (24 atoms, 60 k-points, spin-polarised): 37 min on 16 vCPUs (Intel Xeon).", "r²SCAN+rVV10 single point with Berry-phase polarisation, 37 runs (24 atoms, 150 k-points, spin-polarised): 32 s to 2.0 min each on 16 vCPUs, summing to 37 min.", "HSE06 single point (24 atoms, 24 k-points, spin-polarised): 51 s on 16 vCPUs (AMD EPYC).", "HSE06 DFPT permittivity and Born charges with their ground state (24 atoms, 24 k-points, further k-points of its own for the field's response, spin-polarised): 9.0 min on 32 vCPUs (Intel Xeon).", "PBEsol single point (24 atoms, 24 k-points, spin-polarised): 20 s on 4 vCPUs (AMD EPYC).", "PBEsol relaxation, 3 runs (24 atoms, spin-polarised): from 8 s (24 k-points, 2 steps) to 26 s (24 k-points, 18 steps) on 16 vCPUs (AMD EPYC), summing to 51 s.", "PBEsol single point with band energies, 3 runs (24 atoms, 90 k-points, spin-polarised): from 15 s (bands at 30 k-points) to 33 s (bands at 108 k-points) on 16 vCPUs (AMD EPYC), summing to 68 s.", "PBEsol DFPT Γ-point phonons, permittivity and Born charges with their ground state (24 atoms, 54 k-points, further k-points of its own for the field's response, spin-polarised): 1.8 min on 16 vCPUs (AMD EPYC).", "Together these used 26 vCPU-hours."]}}